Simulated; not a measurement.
{"formula": "La2RhPd3Si4", "space_group": "P-4m2", "property": "optical response and colour of a metal", "method": {"name": "r²SCAN", "program": "dft", "known_error": "In our tests on 21 metals, its reflectance near 633 nm missed the measured one by 4 percentage points in the median, but by 19 to 28 in copper, TiN and AuAl₂, and in an earlier test by 38 in VN."}, "notes": ["The spectrum is that of independent particles, without local fields or spin–orbit coupling. The free electrons' damping isn't calculated, but taken as 0.1 eV. The transitions between bands are smeared by 0.1 eV, and their lifetimes, which would smooth peaks and dips, are left out.", "A reflectance is a flat surface's at normal incidence, and the colour is that of its mirror reflection in daylight. They and ε are means over polarisations. The film is free-standing and has that mean ε, and the sunlight is AM1.5G. The sphere is far smaller than the wavelength, and a value for a range is a mean over photon energy. The dip is the lowest clear local minimum from 390 to 750 nm, and its place is only rough.", "r²SCAN misplaces the f levels of La, so the transitions from or to them are unreliable.", "The lowest plasmon is taken as the first energy at which ε₁ rises through zero with an ε₂ under 2, or under 5 if that zero is sharp. The strongest peak of energy loss can lie far higher. Over 8 eV ε₁ often grazes zero, so the plasmon can be many eV wide, and another zero could have counted. Its energy hasn't been tested against measurement."], "structure": {"cell": {"a": 4.243, "c": 10.066}, "sites": [["La", "2g", 0, 0.5, 0.2566], ["Rh", "1a", 0, 0, 0], ["Pd", "1b", 0.5, 0.5, 0], ["Pd", "2g", 0, 0.5, 0.6238], ["Si", "1c", 0.5, 0.5, 0.5], ["Si", "1d", 0, 0, 0.5], ["Si", "2g", 0, 0.5, 0.8754]], "relaxed_in": "r²SCAN", "starting_structure": "a calculated one from the Alexandria database"}, "values": {"unscreened_plasma_energy_of_free_electrons_eV": 3.92, "least_unscreened_plasma_energy_over_polarisations_eV": 1.9, "polarisation_of_plasmon_and_onset": "across c", "lowest_plasmon_eV": 15.49, "interband_onset_eV": null, "reflectance_percent": {"450 nm": 47, "550 nm": 45, "633 nm": 53, "650 nm": 52}, "permittivity_at_633_nm": {"ε1": -2.4, "ε2": 15}, "dip_in_reflectance": {"wavelength_nm": 530, "reflectance_percent": 44}, "interband_ε2": {"0.5 eV": 66, "0.75 eV": 47, "1 eV": 25, "1.25 eV": 22, "1.5 eV": 17, "2 eV": 14, "3 eV": 8.4, "5 eV": 7.6}, "plasmonic_quality_−ε1/ε2_at_633_nm": 0.16, "colour_CIELAB": {"L*": 74, "a*": 5, "b*": 1, "C*": 5}, "sunlight_absorbed_by_an_opaque_piece_percent": 43, "daylight_through_a_10_nm_film_percent": 33, "width_of_hyperbolic_range_eV": 0.0, "absorption_of_a_small_sphere_in_water_um2_per_um3": {"400 to 700 nm": 21, "700 to 1350 nm": 7.2}, "mean_interband_ε2_from_800_to_2500_nm": 33}, "ground_state": {"method": "r²SCAN", "program": "dft", "energy_above_hull_meV_per_atom": 39, "magnetic_order": "none"}, "notes_on_the_results": {"notes": ["The free electrons' plasma energy is 3.92 eV (4.6 across c and 1.9 along c). The plasmon is given for light polarised across c, where the crystal conducts best. That polarisation's ε₁ first rises through zero at 2.31 eV, but with an ε₂ of 14 that is too damped to count as a plasmon. The lowest zero that is sharp, or has little loss, is the plasmon at 15.49 eV.", "Up to 8 eV, the mean ε₂ of the transitions between bands has a local peak of 9.5 at 4.3 eV. For light polarised across c, the ε₂ of the transitions between bands is already over 1 at 0.3 eV, the lowest energy that is looked at, so no onset is given. A clear window, in which it stays under 1 just above the plasmon, is looked for only where the plasmon lies under 5 eV.", "Between 0.5 and 5 eV, a small sphere of it in water absorbs with its most prominent peak at 3.16 eV, where its cross-section for each volume is 37 μm² per μm³ and ε is −0.92 + 6.8i for the polarisation that absorbs most. By 5 eV that cross-section has risen further, to 55. The sphere's plasmon needs ε₁ near −3.5 and a small ε₂.", "From 5.85 eV to 7.02 eV, ε₁ is negative for one polarisation and positive for another, and that is the widest of several such stretches. But to count as hyperbolic it has to be larger in size than ε₂ in both, and no such range is 0.05 eV wide. Within that stretch it comes nearest at 6.11 eV, where ε is 1.4 + 6.6i across c and −1.8 + 8.3i along c."]}, "run_times": {"this_property": ["r²SCAN single point with independent-particle optics (10 atoms, 294 k-points, 147-point k-mesh for the optics, 155 bands, k·p interpolation between the k-points): 2.2 min on 4 vCPUs (Intel Xeon)."]}}